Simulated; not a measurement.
{"formula": "Zr3SnO8", "space_group": "I-42m", "property": "band gap", "method": {"name": "HSE06, without phonons or spin–orbit coupling, but for the values that name the coupling", "program": "dft"}, "notes": ["The change that spin–orbit coupling makes to the gap is from HSE06 made self-consistent with it.", "Coordinates of k are in the reciprocal axes of the conventional cell."], "structure": {"cell": {"a": 5.094, "c": 10.541}, "sites": [["Zr", "2a", 0, 0, 0], ["Zr", "4d", 0, 0.5, 0.25], ["Sn", "2b", 0, 0, 0.5], ["O", "8i", 0.2197, 0.2197, 0.1557], ["O", "8i", 0.2358, 0.2358, 0.4041]], "relaxed_in": "r²SCAN", "starting_structure": "a calculated one from the Alexandria database"}, "values": {"band_gap_eV": 5.5, "gap_type": "indirect", "valence_top_at": "zone-boundary point k = (0, 0, 1)", "conduction_bottom_at": "Γ", "least_direct_gap_eV": 5.6, "least_direct_gap_at": "Γ", "band_gap_with_spin_orbit_eV": 5.5, "least_direct_gap_with_spin_orbit_eV": 5.59}, "ground_state": {"method": "r²SCAN", "program": "dft", "energy_above_hull_meV_per_atom": 54, "band_gap_eV": 4.46, "band_gap_with_spin_orbit_eV": 4.46, "magnetic_order": "none"}, "notes_on_the_results": {"on_the_method": {"known_error": "In our tests on crystals other than halides to which it gave 4 to 6 eV, HSE06 missed 14 measured band gaps by 0.4 eV on average, nearly always too narrow, and 28 edges of absorption by as much, either way."}}, "run_times": {"this_property": ["HSE06 single point with band energies (12 atoms, 75 k-points, bands at 7 k-points): 20 s on 16 vCPUs (AMD EPYC).", "HSE06 single point (12 atoms, 32 k-points): 9 s on 16 vCPUs (AMD EPYC).", "HSE06+SOC single point (12 atoms, 32 k-points): 41 s on 16 vCPUs (AMD EPYC).", "Together these used 19 vCPU-minutes."]}}